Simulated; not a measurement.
{"formula": "CaY2SnN", "space_group": "P4/mmm", "property": "Bader charges", "method": {"name": "r²SCAN, with Bader's analysis of the density", "program": "our DFT code", "known_error": "In our tests on over 100 crystals, our DFT code's and VASP's mean charges of an element differed by 0.01 e in the median, and by about 0.3 e at most, in perchlorates, where our DFT code's match a calculation with all the electrons."}, "notes": ["A Bader charge is not an oxidation state: in a salt it's usually smaller, and in an alloy it also counts how the atoms share the space.", "Our own script averages the atoms' charges, and gives any maximum of the density on a bond between two like atoms of a non-metal or metalloid to those atoms.", "Electrons between the atoms, as in an electride, count as an atom's unless the density has a maximum there.", "The values leave out spin–orbit coupling."], "values": {"mean_charges_e": {"Ca": 1.31, "Y": 1.56, "Sn": -2.39, "N": -2.05}, "mean_basin_volumes_Å3": {"Ca": 13.6, "Y": 17.2, "Sn": 46.3, "N": 16.8}}, "structure": {"cell": {"a": 4.79, "c": 4.842}, "sites": [["Ca", "1a", 0, 0, 0], ["Y", "2e", 0, 0.5, 0.5], ["Sn", "1c", 0.5, 0.5, 0], ["N", "1b", 0, 0, 0.5]], "relaxed_in": "r²SCAN", "starting_structure": "a calculated one from the Alexandria database"}, "ground_state": {"method": "r²SCAN", "program": "our DFT code", "energy_above_hull_meV_per_atom": 52, "magnetic_order": "none"}, "run_times": {"this_property": ["Our DFT code, r²SCAN single point with Bader charges (5 atoms, 768 k-points): 20 s on 4 vCPUs (Intel Xeon)."]}}